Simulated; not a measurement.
{"formula": "NbVB3", "space_group": "Cmcm", "property": "Bader charges", "method": {"name": "r²SCAN, with Bader's analysis of the density", "program": "our DFT code", "known_error": "In our tests on over 100 crystals, our DFT code's and VASP's mean charges of an element differed by 0.01 e in the median, and by about 0.3 e at most, in perchlorates, where our DFT code's match a calculation with all the electrons."}, "notes": ["Sites are numbered by element in the order of the structure's list, and are given only where an element's atoms differ by 0.05 e or more.", "A Bader charge is not an oxidation state: in a salt it's usually smaller, and in an alloy it also counts how the atoms share the space.", "Our own script averages the atoms' charges, and gives any maximum of the density on a bond between two like atoms of a non-metal or metalloid to those atoms.", "Electrons between the atoms, as in an electride, count as an atom's unless the density has a maximum there."], "structure": {"cell": {"a": 3.2, "b": 18.771, "c": 3.053}, "sites": [["Nb", "4c", 0, 0.0726, 0.25], ["V", "4c", 0, 0.7946, 0.25], ["B", "4c", 0, 0.3777, 0.25], ["B", "4c", 0, 0.4759, 0.25], ["B", "4c", 0, 0.673, 0.25]], "relaxed_in": "r²SCAN", "starting_structure": "a calculated one from the Alexandria database"}, "values": {"mean_charges_e": {"Nb": 1.44, "V": 1.11, "B": -0.85}, "charges_of_unlike_sites_e": {"B1": -0.85, "B2": -0.76, "B3": -0.95}, "mean_basin_volumes_Å3": {"Nb": 10.9, "V": 9.3, "B": 8.5}}, "ground_state": {"method": "r²SCAN", "program": "our DFT code", "energy_above_hull_meV_per_atom": 11, "magnetic_order": "none"}, "run_times": {"this_property": ["Our DFT code, r²SCAN single point with Bader charges (10 atoms, 960 k-points): 34 s on 4 vCPUs (AMD EPYC)."]}}